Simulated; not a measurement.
{"title": "Diffusion of B through TiAl₃, as an interstitial", "series": ["B in intermetallic compounds, between the sites", "Light impurities in TiAl₃, between the sites"], "method": "Plane-wave PAW DFT in VASP 6.6.1, in a neutral periodic cell of the ideal crystal, of fixed size, with no spin–orbit coupling. The supercells have no spin, though PBEsol tested the guest's main structures for a moment. The learned potentials PET-MAD-S 1.6 and PET-OMat-S 1.0 proposed structures and shaped the optimiser's steps, and give none of the values. r²SCAN relaxed them with quicker settings: a coarse 2×2×2 k-mesh, a smearing of 0.2 eV, a cutoff of 400 eV, and softer PAW datasets, some with fewer semicore shells. Those also gave the guest's force constants, by central differences with the host held still. Its final energies are single points at 500 eV, with the recommended or harder datasets, on a 5×5×4 mesh in the coarse mesh's density (Harris's energy), extrapolated from a smearing of 0.1 eV to none. For those each structure was given any symmetry that it had within 0.1 Å, and stretched to those datasets' lattice, which was relaxed at 800 eV. r²SCAN+rVV10, PBEsol and RPBE gave single points at those structures on the coarse mesh, stretched to each one's own lattice (for r²SCAN+rVV10 only to first order, by the pressure), and take r²SCAN's correction for the mesh and its force constants. Each relaxed its own gases and elements.", "search": "Between them the potentials found 12 forms and tried 48 paths. r²SCAN's runs on those that could matter numbered 8 for single points, 2 for relaxations and 2 for searches for saddles. Each new saddle that converged was followed down to its ends. Twenty random cases were searched again, harder and from another seed but with the same potentials. They gave no path that was over 0.02 eV (1%) lower. The guest may push out a host atom that stays near, but the crystal has no other defect. In a real film, grain boundaries are often much faster than the lattice.", "definitions": "A migration barrier is the highest saddle of the lowest path found on which the guest can travel without end in those directions, over its lowest form. Directions are on the conventional cell's three axes. The diffusivity is a lone interstitial's, from harmonic transition-state theory for each hop found, summed over the crystal's network of them. It counts only the guest's own vibrations, and leaves out the host's, tunnelling, recrossing, expansion, melting and changes of phase. The theory fails where a barrier is under a few kT, and an error of 0.1 eV is 0.75 decades at 400 °C. The activation energy and D₀ are those of the tangent to ln D against 1/kT. The permeability is the interstitials' steady flux times a film's thickness, with 1 bar of each named gas on one side and no guest on the other. It assumes a dilute solution, surfaces in equilibrium with the gases, and that no compound of the guest forms, so under a reactive gas it's only a coefficient, to be scaled down to the guest's real activity. A relaxation volume is the defect's swelling of the crystal at a fixed shape: the rise in the cell's pressure times its volume, over the bulk modulus for an even scaling of the perfect crystal. A free crystal's can differ much where the crystal is anisotropic or its atoms shift under pressure, and a small one even in sign. The strain energy is roughly what the even swelling would release, and hasn't been taken off.", "known_errors": "The main method was set against measurements of B, C, N or O in compounds: 1 of its activation energies was off by 8% (0.17 eV too high). That had too few cases for a verdict. Any other quantity here is unchecked. In tests, a still finer mesh moved barriers by up to 0.04 eV (3%) in eight cases, harder datasets at 600 eV by up to 0.01 eV (1%) in six, and a self-consistent density by as much in five. The fine mesh's own correction can be 0.2 eV (about 10%), so the path that the coarse one chose may not be quite the lowest. The cell's size wasn't tested. Relaxation volumes come from the coarse mesh, and were up to 12% off for five interstitials, and probably about 20% for copper's vacancy, though one doubtful test gave 50%. A hop that seemed to lie well under the highest had only one single point, which can miss its top.", "host": {"name": "TiAl₃", "structure": "TiAl₃ type", "space_group": "I4/mmm (139)", "r²SCAN lattice constants, Å": [3.824, 3.824, 8.559], "r²SCAN bulk modulus, under a uniform stretch with no relaxation, GPa": 115, "supercell": "108 sites, about 11 Å or more from their images", "formation energy, eV per atom": {"r²SCAN": -0.44, "r²SCAN+rVV10": -0.44, "PBEsol": -0.4, "RPBE": -0.39}, "r²SCAN mean Bader charges, e": {"Ti": 0.91, "Al": -0.31}}, "traps": "In r²SCAN, the Al vacancy binds this guest by 1.76 eV. Such traps lower the effective diffusivity, but not the steady permeation by interstitials.", "values": {"migration barrier within the (0 0 1) plane, eV": {"static": {"r²SCAN": 1.43, "r²SCAN+rVV10": 1.46, "PBEsol": 1.32, "RPBE": 1.3}, "with zero-point energies": {"r²SCAN": 1.42, "r²SCAN+rVV10": 1.44, "PBEsol": 1.28, "RPBE": 1.26}}, "migration barrier in all three dimensions, eV": {"static": {"r²SCAN": 2.02, "r²SCAN+rVV10": 2.04, "PBEsol": 1.91, "RPBE": 1.85}, "with zero-point energies": {"r²SCAN": 2.0, "r²SCAN+rVV10": 2.02, "PBEsol": 1.86, "RPBE": 1.79}}, "agreement": "r²SCAN, r²SCAN+rVV10, PBEsol and RPBE put the lowest static barrier from 1.30 to 1.46 eV, a spread of 11% of r²SCAN's value.", "diffusivity in the fastest direction": {"direction, in r²SCAN at 400 °C": "within the (0 0 1) plane", "log₁₀ D, with D in m²/s": {"100 °C": {"r²SCAN": -25.6, "r²SCAN+rVV10": -25.9, "PBEsol": -23.7, "RPBE": -23.4}, "400 °C": {"r²SCAN": -17.0, "r²SCAN+rVV10": -17.1, "PBEsol": -15.9, "RPBE": -15.7}, "800 °C": {"r²SCAN": -13.0, "r²SCAN+rVV10": -13.1, "PBEsol": -12.3, "RPBE": -12.2}}, "activation energy at 400 °C, eV": {"r²SCAN": 1.43, "r²SCAN+rVV10": 1.45, "PBEsol": 1.29, "RPBE": 1.27}, "log₁₀ D₀ at 400 °C, with D₀ in m²/s": {"r²SCAN": -6.3, "r²SCAN+rVV10": -6.3, "PBEsol": -6.3, "RPBE": -6.2}}, "diffusivity in the slowest direction": {"direction, in r²SCAN at 400 °C": "along [0 0 1]", "log₁₀ D, with D in m²/s": {"100 °C": {"r²SCAN": -32.3, "r²SCAN+rVV10": -32.6, "PBEsol": -30.4, "RPBE": -29.4}, "400 °C": {"r²SCAN": -20.2, "r²SCAN+rVV10": -20.3, "PBEsol": -19.1, "RPBE": -18.5}, "800 °C": {"r²SCAN": -14.6, "r²SCAN+rVV10": -14.7, "PBEsol": -13.9, "RPBE": -13.5}}, "activation energy at 400 °C, eV": {"r²SCAN": 2.01, "r²SCAN+rVV10": 2.03, "PBEsol": 1.87, "RPBE": 1.81}, "log₁₀ D₀ at 400 °C, with D₀ in m²/s": {"r²SCAN": -5.1, "r²SCAN+rVV10": -5.1, "PBEsol": -5.1, "RPBE": -5.0}}, "log₁₀ of the permeability in the fastest direction, in atoms m⁻¹ s⁻¹": {"under B₂H₆ and H₂": {"100 °C": {"r²SCAN": -3.3, "r²SCAN+rVV10": -2.3, "PBEsol": -1.1, "RPBE": -1.6}, "400 °C": {"r²SCAN": 10.5, "r²SCAN+rVV10": 11.1, "PBEsol": 11.7, "RPBE": 11.5}, "800 °C": {"r²SCAN": 17.0, "r²SCAN+rVV10": 17.4, "PBEsol": 17.7, "RPBE": 17.6}}}}, "the lowest form, in r²SCAN": {"form": "The guest lies 1.46 Å from the nearest site, which is one of Al.", "guest's nearest atoms' distances, Å": {"Al": [2.11, 2.16, 2.16, 2.16, 2.16], "Ti": [2.74]}, "guest's Bader charge, e": -3.23, "guest's Bader volume, Å³": 21.3, "quanta of the guest's vibrations, meV": [62, 62, 62], "relaxation volume, Å³": 3.5, "strain energy of the fixed cell, eV": 0.0, "atoms around the guest (x y z from it, Å)": "Al 0.00 0.00 -2.11; Al -2.03 0.00 0.73; Al 2.03 0.00 0.73; Al 0.00 2.03 0.73; Al 0.00 -2.03 0.73; Ti 0.00 0.00 2.74; Ti 1.85 -1.85 -1.44; Ti -1.85 -1.85 -1.44; Ti 1.85 1.85 -1.44; Ti -1.85 1.85 -1.44"}, "the highest saddle for travel within the (0 0 1) plane, in r²SCAN": {"on a hop in which": "the guest moves 2.41 Å", "form": "The guest lies 1.42 Å from the nearest site, which is one of Al.", "guest's nearest atoms' distances, Å": {"Al": [1.95, 2.01, 2.46, 2.46], "Ti": [2.17, 2.17]}, "guest's Bader charge, e": -2.68, "guest's Bader volume, Å³": 18.3, "quanta of the guest's vibrations across the path, meV": [60, 103], "relaxation volume, Å³": 9.7, "strain energy of the fixed cell, eV": 0.02, "atoms around the guest (x y z from it, Å)": "Al -0.93 0.00 1.71; Al 1.43 0.00 -1.41; Ti -0.65 1.87 -0.90; Ti -0.65 -1.87 -0.90; Al 1.17 -1.79 1.21; Al 1.17 1.79 1.21; Al -2.59 0.00 -0.88; Al -0.71 0.00 -3.12; Al 3.18 0.00 1.23"}, "the highest saddle for travel in all three dimensions, in r²SCAN": {"on a hop in which": "the guest moves 3.4 Å", "form": "The guest lies 1.01 Å from the nearest site, which is one of Al. Site with no atom of its own within 0.7 Å: Al (1.0 Å from the guest). An atom of Al (2.0 Å from the guest) lies off the sites, or shares one.", "guest's nearest atoms' distances, Å": {"Al": [2.01, 2.25, 2.25, 2.53, 2.53], "Ti": [2.05]}, "guest's Bader charge, e": -2.42, "guest's Bader volume, Å³": 18.5, "quanta of the guest's vibrations across the path, meV": [43, 91], "relaxation volume, Å³": 10.4, "strain energy of the fixed cell, eV": 0.02, "atoms around the guest (x y z from it, Å)": "Al -1.73 0.00 1.01; Ti 1.21 0.00 -1.65; Al 1.10 1.89 0.57; Al 1.10 -1.89 0.57; Al -0.78 1.87 -1.51; Al -0.78 -1.87 -1.51; Al 1.09 0.00 2.75; Al 3.06 0.00 0.59; Ti -2.73 0.00 -1.51; Ti -0.86 1.90 2.73; Ti -0.86 -1.90 2.73"}, "path": {"about": "These hops can be repeated without end, with any steps between forms that differ by under 0.35 Å, which are taken to have no barrier and aren't listed. Energies here are r²SCAN's with the quicker settings, which can be 0.1 eV or more off, over form A, which is the lowest. A form with no energy wasn't fully relaxed in DFT, and its shape may be a learned potential's.", "forms": {"A": {"energy, eV": 0.0, "form": "The guest lies 1.46 Å from the nearest site, which is one of Al.", "guest's nearest atoms' distances, Å": {"Al": [2.11, 2.16, 2.16, 2.16, 2.16], "Ti": [2.74]}}, "B": {"energy, eV": 0.03, "form": "The guest lies 1.91 Å from the nearest site, which is one of Ti.", "guest's nearest atoms' distances, Å": {"Al": [2.03, 2.03, 2.17, 2.17], "Ti": [2.07, 2.07]}}}, "hops": [{"from": "A", "to": "B", "in which": "the guest moves 2.41 Å", "top, eV": 1.43}, {"from": "B", "to": "A", "in which": "the guest moves 2.41 Å", "top, eV": 1.43}]}, "run_times": ["a perfect crystal, relaxed in r²SCAN in VASP, 5 runs (1 to 12 atoms): 50 to 917 s each on 32 vCPUs (AMD EPYC, Intel Xeon).", "a perfect crystal, relaxed in PBEsol in VASP, 4 runs (1 to 12 atoms): 27 to 326 s each on 32 vCPUs (AMD EPYC, Intel Xeon).", "a perfect crystal, relaxed in RPBE in VASP, 4 runs (1 to 12 atoms): 27 to 406 s each on 32 vCPUs (AMD EPYC).", "a perfect crystal, relaxed in r²SCAN+rVV10 in VASP, 4 runs (1 to 12 atoms): 52 to 873 s each on 32 vCPUs (AMD EPYC, Intel Xeon).", "a reference gas, relaxed in r²SCAN in VASP, with its vibrations, 2 runs (2 to 8 atoms): 197 to 926 s each on 16 vCPUs (AMD EPYC).", "a reference gas, relaxed in PBEsol in VASP, with its vibrations, 2 runs (2 to 8 atoms): 195 to 347 s each on 16 vCPUs (AMD EPYC).", "a reference gas, relaxed in RPBE in VASP, with its vibrations, 2 runs (2 to 8 atoms): 90 to 338 s each on 16 vCPUs (AMD EPYC).", "a reference gas, relaxed in r²SCAN+rVV10 in VASP, with its vibrations, 2 runs (2 to 8 atoms): 550 to 2,376 s each on 16 vCPUs (AMD EPYC).", "single points in r²SCAN and r²SCAN+rVV10 in VASP, with Bader charges by critic2, and r²SCAN's levels on the fine mesh, 5 runs (108 to 109 atoms): 2,430 to 5,442 s each on 32 vCPUs (AMD EPYC).", "a PBEsol single point in VASP, on the coarse mesh, 5 runs (108 to 109 atoms): 395 to 759 s each on 16 vCPUs (AMD EPYC, Intel Xeon).", "a RPBE single point in VASP, on the coarse mesh, 5 runs (108 to 109 atoms): 477 to 962 s each on 16 vCPUs (AMD EPYC, Intel Xeon).", "a search for forms and paths with the learned potential PET-MAD-S 1.6, which only proposes structures (109 atoms): 678 s on 8 vCPUs (AMD EPYC).", "a search for forms and paths with the learned potential PET-OMat-S 1.0, which only proposes structures (109 atoms): 530 s on 8 vCPUs (AMD EPYC).", "the choice of the next runs, with any further paths from the learned potential PET-MAD-S 1.6, 4 runs: 2 s each on 4 vCPUs (AMD EPYC, Intel Xeon).", "a r²SCAN single point in VASP, to screen a proposed structure, 8 runs (109 atoms): 452 to 1,543 s each on 16 vCPUs (AMD EPYC, Intel Xeon).", "a r²SCAN relaxation in VASP, with the guest's force constants, 2 runs (109 atoms): 1,595 to 2,160 s each on 32 vCPUs (AMD EPYC).", "a r²SCAN search for a saddle in VASP, with the guest's force constants and a descent to its ends, 2 runs (109 atoms): 4,218 to 5,199 s each on 32 vCPUs (AMD EPYC).", "PBEsol single points in VASP, with and without spin, 2 runs (109 atoms): 1,159 to 1,993 s each on 16 vCPUs (AMD EPYC)."]}